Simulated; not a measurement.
{"formula": "K2AgSb3O9", "space_group": "Pn-3", "property": "point defect", "of": {"defect": "Sr on Ag's site"}, "method": {"name": "HSE06 supercell at one k-point, with the atoms held where r²SCAN left them after a search in PBEsol, and corrected for its size", "program": "VASP 6.6.1, with our DFT code for the band gap and the permittivities, and pydefect 0.10.1 for the correction"}, "notes": ["Charges from +1 to −1 were calculated, in a supercell of 60 atoms whose images lie 9.5 Å apart. There, at one mean-value k-point, away from Γ, VASP relaxed nine defect structures with PBEsol, and then, with r²SCAN, the best at each charge that the defect held. A relaxation stops, often at its first step in the second functional, once it is predicted to gain under 4 meV more in the first or 8 meV in the second, and that gain is counted. One that runs out of steps may have up to 50 meV left. The size correction (after Kumagai and Oba) uses a static permittivity of 9.4.", "Only the nearest neighbours are listed, so longer bonds may be left out.", "The remaining notes are on the crystal's structure and ground state.", "r²SCAN puts Cu's and Ag's filled d levels too high, so such a compound's gap is typically 0.8 to 1.5 eV too narrow, and can close.", "With spin–orbit coupling a gap in r²SCAN is usually too narrow, so it needn't be nearer the real one than the gap without."], "caution": "Some of these results are doubtful; see the notes after them.", "values": {"host_band_gap_eV": 2.92, "stable_charges": [1, 0], "transition_levels": [{"charges": "+1/0", "above_valence_band_eV": 2.86, "below_conduction_band_eV": 0.05, "kind": "shallow donor"}]}, "structure": {"origin_choice": 2, "cell": {"a": 9.528}, "sites": [["K", "8e", 0.3976, 0.3976, 0.3976], ["Ag", "4b", 0, 0, 0], ["Sb", "12g", 0.0912, 0.75, 0.25], ["O", "12f", 0.612, 0.25, 0.25], ["O", "24h", 0.0393, 0.0897, 0.7506]], "relaxed_in": "r²SCAN", "starting_structure": "a guess, made by putting other elements into another crystal's structure, and relaxing or resizing it with learned potentials"}, "ground_state": {"method": "r²SCAN", "program": "our DFT code", "energy_above_hull_meV_per_atom": 0, "magnetic_order": "none"}, "notes_on_the_results": {"notes": ["VASP then ran HSE06 on two of the defect's structures and on the perfect cell, with the atoms held. Those are the states that were stable in r²SCAN or might become so, and the hybrid hasn't tested any other charge. The valence-band top is the perfect cell's highest level, moved by r²SCAN's step from its k-point to the true top, and the gap of 2.9 eV is HSE06's by our DFT code. These values leave out spin–orbit coupling, which narrows the ground state's gap by 0.10 eV.", "As the Fermi level rises through the gap, the defect's charge goes from +1 to 0. (+1/0) is shallow: no deeper state of its electron was found, and a hydrogen-like model with a calculated band mass of 0.35 free-electron masses binds it by roughly 0.054 eV. No negative state was found to be stable in the gap.", "Counting from the valence-band top, the study from r²SCAN's energies, in the same gap, has (+1/0) shallow, about 0.054 eV from the conduction-band bottom by a hydrogen-like model.", "At a charge of +1, it has 6 O at 2.54 Å, where Ag had 6 O at 2.55 Å.", "In HSE06 some of the charge is in a band at a charge of 0, so that state is left out.", "At a charge of −1 the extra electrons spread widely from each of the search's usual starting structures that settled in PBEsol, whose conduction band lies too low. So three distorted starting structures were relaxed again at a k-point where that band lies 1.23 eV higher. None gave a settled structure with those electrons localised in the gap. A DX centre isn't ruled out.", "These further numbers aren't settled. A state at a charge of 0 isn't counted, since some of the charge is in a band. If it is counted, then by HSE06's own states, at +1 and 0, (+1/0) lies 0.39 eV inside the conduction band. The energy of so spread an electron depends on the cell. At its one k-point, the perfect crystal's lowest empty level lies 0.64 eV above the conduction-band bottom, and the electron gains up to 0.15 eV by exchange with itself.", "A shallow level's depth isn't the hybrid's own, since the model takes its mass and permittivity from the study in r²SCAN. HSE06 often makes so wide a gap too narrow, by a few tenths of an eV or, in the widest, by over 2 eV, so levels may lie further from one edge or both than is given, and one just inside the true gap may be missed.", "The remaining notes are on the crystal's structure and ground state.", "The ground state's band edges weren't searched for again with spin–orbit coupling, so its gap with that may be too wide."], "on_the_method": {"known_error": "Twenty donors' levels were 0.13 eV from measured ones on average, but the eight deeper than 0.1 eV were 0.3 off and the worst 1.2."}}, "run_times": {"this_property": ["Our DFT code, r²SCAN single point (60 atoms, 3×3×3 k-mesh): 11 s on 16 vCPUs (Intel Xeon).", "Our DFT code, HSE06 single point (60 atoms, 2×2×2 k-mesh): 3.0 min on 32 vCPUs (Intel Xeon).", "Our DFT code, r²SCAN single point with band energies (60 atoms, 3×3×3 k-mesh, bands at 4 k-points): 13 s on 16 vCPUs (Intel Xeon).", "Our DFT code, r²SCAN DFPT Γ-point phonons, permittivity and Born charges with their ground state (60 atoms, 3×3×3 k-mesh, further k-points of its own for the field's response): 6.6 min on 16 vCPUs (Intel Xeon).", "pydefect, finite-size charge corrections, 10 runs: 2 s each on 4 vCPUs, summing to 20 s.", "Its runs, timed or not, include those on the perfect crystal, and the semilocal search for the defect's structures."]}}